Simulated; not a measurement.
{"formula": "TmAgSi", "space_group": "P-62m", "property": "surface energy and work function", "of": {"face": "(1 0 -1 0)", "terminations": ["Ag, with Si at 0.49 Å beneath it as cut", "TmAgSi, with Ag at 1.51 Å beneath it as cut"]}, "method": {"name": "r²SCAN on a slab", "program": "our DFT code", "known_error": "In our r²SCAN tests, work functions were 0.2 eV too low on average and up to 0.7 (37 faces of 16 crystals), and five elements' mean surface energies within 21% of measurement; compounds' are untested."}, "notes": ["The surface stress is rough: in our test on one face of a metal, it went from 0.8 to 1.9 N/m with the mesh and the thickness.", "The cut breaks 13.9 Tm–Ag (3.27 Å), 10.5 Ag–Si (2.65 to 2.71 Å), 10.5 Tm–Si (2.91 to 2.93 Å), 7.0 Ag–Ag (3.03 Å) and 7.0 Tm–Tm (3.61 Å) bonds per nm², for the two new faces together.", "The slab's two sides differ, so its energy and stress are their means, and any pair of numbers is in the order of the terminations.", "The slab is bare and stoichiometric. A learned potential (PET-OMat) chose its cut and starting positions, from which r²SCAN relaxed it, with its middle held. A reconstruction may have been missed, and no other thickness was tried.", "The remaining notes are on the crystal's structure and ground state.", "Tm is calculated as trivalent, with its 4f electrons held in the core, so their moment and levels are left out. Its PAW file is pslibrary's, regenerated with an added f projector that was set by agreement with VASP."], "caution": "The crystal's structure or ground state is in some doubt; see the notes after the results.", "values": {"mean_surface_energy_J_per_m2": 1.58, "work_function_eV": [4.18, 3.6], "mean_tensile_surface_stress_averaged_over_directions_N_per_m": 0.9, "outer_atoms_move_out_from_slab_middle_A": [{"Ag": -0.15}, {"Tm": -0.09, "Ag": -0.18, "Si": 0.02}]}, "structure": {"cell": {"a": 6.951, "c": 4.129}, "sites": [["Tm", "3f", 0.4182, 0, 0], ["Ag", "3g", 0.7485, 0, 0.5], ["Si", "1a", 0, 0, 0], ["Si", "2d", "1/3", "2/3", 0.5]], "relaxed_in": "r²SCAN", "starting_structure": "a calculated one from the Materials Project", "slab": {"atoms": 27, "thickness_A": 18.1, "surface_cell": {"a": 4.13, "b": 6.95, "gamma": 90.0}}}, "ground_state": {"method": "r²SCAN", "program": "our DFT code", "energy_above_hull_meV_per_atom": 0, "magnetic_order_without_4f_moments": "none"}, "notes_on_the_results": {"notes": ["Another cut of this face gives 1.61 J/m², as the mean of its two sides.", "Another cut of this face gives 1.57 J/m².", "The remaining notes are on the crystal's structure and ground state.", "Learned potentials relaxed some other structures of this formula and put them higher, and DFT didn't calculate them, so one may still be lower."]}, "run_times": {"this_property": ["The learned potential PET-OMat, first guess at the structure, which DFT may not use (9 atoms): 11 s on 4 vCPUs (AMD EPYC).", "The learned potential PET-OMat, screening and relaxations of candidate slabs, 3 runs (at most 112 atoms): from 22 s (1 face) to 3.5 min (11 faces) on 16 vCPUs (AMD EPYC), summing to 4.6 min.", "Our DFT code, r²SCAN relaxation in a fixed cell, 5 runs (cell with vacuum): from 22 s (27 atoms, 36 k-points, 4 steps) to 2.8 min (54 atoms, 30 k-points, 5 steps) on 16 vCPUs (AMD EPYC), summing to 8.1 min.", "Our DFT code, r²SCAN single point, 6 runs: from 27 s (27 atoms, 64 k-points, cell with vacuum) to 2.9 min (54 atoms, 56 k-points, cell with vacuum) on 16 vCPUs (AMD EPYC), summing to 9.1 min.", "Our DFT code, r²SCAN single point, 3 runs (9 atoms): from 32 s (1,024 k-points) to 2.1 min (1,232 k-points) on 4 vCPUs (AMD EPYC), summing to 4.7 min.", "Together these used 6.2 vCPU-hours.", "These runs were for 5 cuts of its faces together."]}}